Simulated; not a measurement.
{"formula": "CoAl2Cl8", "space_group": "C2/c", "property": "phonon spectrum", "method": {"name": "harmonic phonons by finite displacements in r²SCAN+U+rVV10", "program": "The DFT code for the forces and phonopy 4.13 for the interpolation, with our own scripts for the force constants and sums", "known_error": "In our tests of r²SCAN on magnetic insulators, mostly with a U, the highest optical frequency at Γ, without any longitudinal shift, was typically 1% from the measured one and at worst 35% (17 crystals), and the entropy, which lacks the spins' part, up to 22% too low (4)."}, "notes": ["The force constants are from frozen waves at 6 distinct wavevectors, on a superlattice that is at least 14 Å across.", "The LO–TO splitting is from Born charges and ε∞ found by perturbation theory with PBEsol+U, on the crystal as relaxed in PBEsol+U, with a U of 3.32 eV on Co, so the longitudinal modes and the highest frequency are less sure than the rest.", "The optical frequencies at Γ are without the shift of the longitudinal modes.", "The sums over the modes are given whether or not the crystal survives to each temperature, and leave out anharmonicity, thermal expansion and the spins' part.", "An instability between the calculated wavevectors could be missed, as could a weak one to a uniform strain.", "The Debye temperature is that of a Debye spectrum with the same mean frequency, and can lie far from the usual one, which rests on the sound waves.", "The dispersion's lines are in the reciprocal axes of the conventional cell, and run from Γ up to the wave that doubles the primitive cell. A point with * is interpolated, which is least sure for the lowest branches, and can make a real mode imaginary. At ζ = 0 the longitudinal modes have their shift for that direction.", "Wavevectors q are in the reciprocal axes of the conventional cell.", "The remaining notes are on the crystal's structure and ground state.", "In our tests on five chlorides and bromides, the gap in r²SCAN with a U was up to 1.5 eV too narrow.", "r²SCAN+U+rVV10 can choose the wrong magnetic order, or give one to a crystal that really has none."], "caution": "The crystal's structure or ground state is in some doubt; see the notes after the results.", "values": {"has_imaginary_modes": false, "highest_frequency_cm-1": 575, "optical_frequencies_at_gamma_cm-1": [52, 60, 62, 64, 64, 71, 74, 82, 83, 86, 86, 89, 94, 96, 99, 101, 103, 110, 111, 115, 122, 126, 127, 130, 136, 143, 143, 152, 153, 158, 158, 165, 173, 175, 183, 189, 193, 194, 198, 217, 221, 222, 228, 234, 242, 244, 251, 342, 344, 345, 350, 441, 446, 448, 450, 468, 470, 471, 497, 541, 546, 547, 549], "highest_longitudinal_frequency_at_gamma_cm-1": 575, "frequencies_at_zone_boundary_cm-1": {"q = (1, 0, 0)": [23, 37, 51, 52, 56, 59, 60, 60, 74, 76, 81, 84, 84, 85, 88, 94, 94, 96, 98, 104, 108, 112, 116, 119, 126, 127, 132, 139, 140, 148, 150, 153, 158, 159, 164, 172, 179, 184, 189, 189, 194, 195, 216, 221, 223, 227, 241, 244, 252, 252, 342, 345, 345, 350, 443, 444, 445, 460, 465, 466, 474, 516, 544, 547, 548, 554], "q = (1/2, 1/2, 0)": [30, 40, 46, 46, 54, 60, 64, 65, 72, 74, 76, 79, 82, 85, 88, 91, 95, 96, 104, 106, 110, 112, 118, 123, 127, 128, 132, 137, 140, 143, 149, 154, 158, 163, 167, 175, 178, 178, 189, 189, 191, 206, 213, 222, 222, 226, 237, 240, 251, 254, 342, 345, 346, 349, 438, 444, 451, 457, 464, 464, 478, 493, 542, 551, 552, 569], "q = (0, 0, 1/2)": [34, 34, 37, 37, 62, 62, 62, 62, 73, 73, 80, 80, 85, 85, 93, 93, 97, 97, 103, 103, 109, 109, 120, 120, 128, 128, 132, 132, 143, 143, 148, 148, 163, 163, 170, 170, 178, 178, 189, 189, 195, 195, 219, 219, 226, 226, 246, 246, 249, 249, 342, 342, 348, 348, 444, 444, 449, 449, 471, 471, 498, 498, 545, 545, 549, 549], "q = (1, 0, 1/2)": [35, 35, 36, 36, 62, 62, 66, 66, 73, 73, 82, 82, 86, 86, 90, 90, 94, 94, 101, 101, 109, 109, 122, 122, 126, 126, 130, 130, 145, 145, 152, 152, 164, 164, 170, 170, 178, 178, 189, 189, 196, 196, 222, 222, 228, 228, 239, 239, 248, 248, 343, 343, 348, 348, 445, 445, 452, 452, 468, 468, 495, 495, 544, 544, 553, 553], "q = (1/2, 1/2, 1/2)": [37, 40, 45, 47, 53, 58, 61, 65, 70, 71, 78, 82, 82, 85, 91, 92, 93, 97, 101, 103, 112, 114, 124, 124, 127, 128, 136, 137, 141, 141, 147, 150, 160, 162, 169, 169, 179, 183, 189, 190, 195, 196, 213, 214, 230, 231, 243, 243, 246, 248, 342, 343, 348, 348, 440, 443, 449, 453, 471, 473, 481, 481, 542, 548, 556, 568]}, "dispersion_cm-1": {"(ζ, 0, 0)": {"ζ = 0": [0, 0, 0, 52, 60, 62, 64, 64, 71, 75, 83, 83, 86, 86, 89, 94, 97, 99, 103, 103, 110, 111, 115, 122, 126, 127, 130, 136, 143, 144, 152, 153, 158, 158, 165, 173, 175, 183, 189, 193, 194, 198, 218, 221, 222, 228, 241, 242, 244, 251, 342, 344, 345, 350, 441, 446, 450, 462, 469, 470, 471, 497, 541, 547, 549, 556], "ζ = 1/2*": [16, 25, 34, 54, 56, 60, 63, 64, 71, 76, 81, 83, 84, 85, 91, 94, 96, 99, 99, 101, 110, 111, 115, 121, 126, 129, 130, 138, 142, 146, 152, 153, 158, 158, 164, 173, 177, 184, 189, 191, 194, 197, 217, 221, 223, 227, 241, 243, 248, 252, 342, 344, 345, 350, 443, 444, 448, 462, 467, 467, 473, 507, 544, 546, 548, 556], "ζ = 1": [23, 37, 51, 52, 56, 59, 60, 60, 74, 76, 81, 84, 84, 85, 88, 94, 94, 96, 98, 104, 108, 112, 116, 119, 126, 127, 132, 139, 140, 148, 150, 153, 158, 159, 164, 172, 179, 184, 189, 189, 194, 195, 216, 221, 223, 227, 241, 244, 252, 252, 342, 345, 345, 350, 443, 444, 445, 460, 465, 466, 474, 516, 544, 547, 548, 554]}, "(0, ζ, 0)": {"ζ = 0": [0, 0, 0, 52, 60, 62, 64, 64, 71, 75, 82, 83, 86, 86, 89, 94, 97, 99, 101, 103, 110, 112, 115, 122, 127, 127, 130, 136, 143, 143, 153, 153, 158, 158, 165, 173, 176, 183, 189, 193, 194, 198, 217, 222, 224, 228, 234, 242, 251, 255, 342, 345, 345, 350, 441, 446, 448, 456, 468, 470, 471, 497, 541, 546, 549, 575], "ζ = 1/2*": [33, 41, 42, 51, 53, 59, 64, 66, 71, 76, 76, 77, 81, 86, 89, 93, 93, 95, 105, 105, 109, 112, 120, 122, 126, 129, 131, 136, 141, 143, 150, 154, 158, 162, 167, 176, 177, 179, 189, 189, 191, 206, 213, 222, 222, 226, 237, 240, 250, 254, 342, 345, 346, 349, 437, 443, 453, 456, 464, 465, 477, 494, 543, 546, 555, 570], "ζ = 1": [23, 37, 51, 52, 56, 59, 60, 60, 74, 76, 81, 84, 84, 85, 88, 94, 94, 96, 98, 104, 108, 112, 116, 119, 126, 127, 132, 139, 140, 148, 150, 153, 158, 159, 164, 172, 179, 184, 189, 189, 194, 195, 216, 221, 223, 227, 241, 244, 252, 252, 342, 345, 345, 350, 443, 444, 445, 460, 465, 466, 474, 516, 544, 547, 548, 554]}, "(0, 0, ζ)": {"ζ = 0": [0, 0, 0, 52, 60, 62, 64, 64, 71, 75, 82, 83, 86, 86, 89, 94, 97, 99, 101, 103, 111, 113, 115, 122, 126, 127, 133, 136, 143, 144, 152, 155, 158, 158, 165, 173, 175, 183, 189, 193, 194, 199, 219, 221, 222, 228, 242, 244, 251, 251, 342, 344, 346, 350, 441, 446, 450, 450, 470, 471, 497, 502, 541, 547, 549, 551], "ζ = 1/4*": [17, 19, 34, 49, 50, 62, 62, 68, 74, 78, 81, 81, 83, 85, 92, 95, 96, 99, 99, 105, 110, 112, 116, 123, 126, 127, 132, 136, 140, 146, 149, 152, 159, 162, 167, 172, 177, 181, 188, 191, 193, 198, 217, 221, 225, 227, 244, 246, 249, 252, 342, 344, 346, 350, 442, 447, 449, 450, 471, 471, 496, 500, 542, 547, 548, 550], "ζ = 1/2": [34, 34, 37, 37, 62, 62, 62, 62, 73, 73, 80, 80, 85, 85, 93, 93, 97, 97, 103, 103, 109, 109, 120, 120, 128, 128, 132, 132, 143, 143, 148, 148, 163, 163, 170, 170, 178, 178, 189, 189, 195, 195, 219, 219, 226, 226, 246, 246, 249, 249, 342, 342, 348, 348, 444, 444, 449, 449, 471, 471, 498, 498, 545, 545, 549, 549]}}, "density_of_states": {"bin_width_cm-1": 40, "percent_of_modes": [3, 14, 18, 15, 13, 7, 5, 0, 6, 0, 1, 10, 2, 5, 1]}, "mean_frequency_cm-1": 212, "mean_frequency_by_element_cm-1": {"Co": 150, "Al": 360, "Cl": 182}, "debye_temperature_of_the_mean_frequency_K": 406, "widest_gap_cm-1": 87, "branch_groups": [{"branches": 42, "range_cm-1": [0, 206], "kinetic_energy_percent": {"Cl": 80, "Co": 10}}, {"branches": 8, "range_cm-1": [212, 255], "kinetic_energy_percent": {"Cl": 76, "Co": 21}}, {"branches": 4, "range_cm-1": [341, 350], "kinetic_energy_percent": {"Cl": 99}}, {"branches": 8, "range_cm-1": [437, 516], "kinetic_energy_percent": {"Al": 63, "Cl": 36}}, {"branches": 4, "range_cm-1": [541, 575], "kinetic_energy_percent": {"Al": 66, "Cl": 34}}], "zero_point_energy_meV_per_atom": 39.4, "vibrational_free_energy_meV_per_atom": {"50 K": 39, "100 K": 34, "200 K": 15, "298 K": -14, "600 K": -144, "1000 K": -374}, "vibrational_entropy_J_per_K_mol_atoms": {"50 K": 4.5, "100 K": 12.1, "200 K": 24.0, "298 K": 32.5, "600 K": 48.8, "1000 K": 61.3}, "isochoric_heat_capacity_J_per_K_mol_atoms": {"50 K": 7.6, "100 K": 14.2, "200 K": 20.0, "298 K": 22.2, "600 K": 24.2, "1000 K": 24.7}, "isochoric_specific_heat_at_298_K_J_per_g_K": 0.617, "mean_on_site_force_constant_N_per_m": {"Co": 98, "Al": 261, "Cl": 103}, "rms_displacement_along_one_axis_at_298_K_Å": {"Co": 0.147, "Al": 0.145, "Cl": 0.164}, "rms_displacement_along_one_axis_at_0_K_Å": {"Co": 0.053, "Al": 0.058, "Cl": 0.064}, "rms_displacement_by_axis_at_298_K_Å": {"Co": {"a": 0.154, "b": 0.152, "c": 0.119}, "Al": {"a": 0.143, "b": 0.154, "c": 0.12}, "Cl": {"a": 0.163, "b": 0.172, "c": 0.144}}}, "structure": {"cell": {"a": 16.837, "b": 7.454, "c": 11.563, "beta": 131.39}, "sites": [["Co", "4e", 0, -0.0076, 0.25], ["Al", "8f", 0.089, 0.2528, 0.5347], ["Cl", "8f", 0.0698, 0.2318, 0.1895], ["Cl", "8f", 0.0863, 0.2475, 0.7197], ["Cl", "8f", 0.1556, 0.0084, 0.5254], ["Cl", "8f", 0.1667, 0.4863, 0.5554]], "relaxed_in": "r²SCAN+U+rVV10 (U = 2.3 eV on Co)", "starting_structure": "a calculated one from the Materials Project"}, "ground_state": {"method": "r²SCAN+U+rVV10", "program": "dft", "energy_above_hull_meV_per_atom": 28, "magnetic_order": "antiferromagnetic", "kind_of_order_is_decided_in_this_method": false}, "notes_on_the_results": {"notes": ["The zone's boundary is listed only where a wave doubles the cell. The softest mode there has 72% of its kinetic energy on Cl, 15% on Co and 14% on Al, and moves the atoms mostly along b.", "The forces are those of its calculated antiferromagnetic order at 0 K.", "The remaining notes are on the crystal's structure and ground state.", "The magnetic order is undecided, since the lowest states are too close to rank with confidence."]}, "run_times": {"this_property": ["r²SCAN+U+rVV10 single point, 152 runs (spin-polarised): from 21 s (22 atoms, 32 k-points) to 2.1 min (44 atoms, 16 k-points) on 16 vCPUs (AMD EPYC), summing to 2.1 h.", "PBEsol+U single point, 4 runs (22 atoms, spin-polarised): from 31 s (12 k-points, light settings) to 65 s (18 k-points) on 4 vCPUs, summing to 2.7 min.", "PBEsol+U search for the lowest filling of the orbitals, 2 runs (22 atoms, 9 k-points, spin-polarised, light settings): 36 to 79 s each on 4 vCPUs (Intel Xeon).", "PBEsol+U relaxation, 3 runs (22 atoms, spin-polarised): from 13 s (18 k-points, 2 steps) to 33 s (72 k-points, 2 steps) on 16 vCPUs (AMD EPYC), summing to 74 s.", "PBEsol+U single point with band energies, 2 runs (22 atoms, 72 k-points, spin-polarised): 28 s (bands at 10 k-points) and 49 s (bands at 46 k-points) on 16 vCPUs (AMD EPYC).", "PBEsol+U DFPT permittivity and Born charges with their ground state (22 atoms, 24 k-points, 48-point k-mesh for the field's response in a reduced basis, spin-polarised): 6.1 min on 16 vCPUs (AMD EPYC).", "phonopy, phonon spectrum and thermal properties from given force constants (22 atoms): 8 s on 4 vCPUs (AMD EPYC).", "phonopy, phonon density of states from given force constants (22 atoms): 4 s on 4 vCPUs (AMD EPYC).", "phonopy, phonon dispersion from given force constants (22 atoms): 2 s on 4 vCPUs (AMD EPYC).", "Together these used 37 vCPU-hours."]}}